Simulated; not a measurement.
{"formula": "Ba4In2Te2S5", "space_group": "P4/mbm", "property": "core-level binding energy in X-ray photoemission", "of": {"line": "In 3d5/2"}, "method": {"name": "HSE06 without the valence electrons' spin–orbit coupling, with a core electron taken out of one atom in a supercell of 52 atoms, and the valence electrons relaxed (ΔSCF)", "program": "dft", "known_error": "In our tests without moments, this calculation in HSE06 put 15 measured lines of elements past Ti too low by 0.4 to 2.8 eV, so only differences between one element's crystals should be set against measurements."}, "notes": ["The hole leaves the supercell charged. The DFT code adds 0.31 eV for its periodic images, with the electrons' permittivity of 5.7 to 6.2 that it gives in r²SCAN.", "Counted from the valence band's top, an energy tells as much of that top as of the atom's charge, and a spectrum that is counted from the Fermi level would lie higher.", "If the valence band's top is mainly of the p states of Te, spin–orbit coupling would raise it, and the energy with it, by tenths of an eV.", "The energies are the calculation's own, with no measured line to set their scale. In the supercell, the DFT code's search for a lower state of the electrons was off. Satellites, vibrations and surfaces are left out.", "The remaining notes are on the crystal's structure and ground state.", "The gap in r²SCAN+rVV10 is typically 20 to 30% too narrow, by our tests.", "With spin–orbit coupling a gap in r²SCAN+rVV10 is usually too narrow, so it needn't be nearer the real one than the gap without."], "structure": {"cell": {"a": 8.37, "c": 11.042}, "sites": [["Ba", "4e", 0, 0, 0.2815], ["Ba", "4g", 0.1576, 0.6576, 0], ["In", "4f", 0, 0.5, 0.3396], ["Te", "4h", 0.185, 0.685, 0.5], ["S", "2a", 0, 0, 0], ["S", "8k", 0.3433, 0.8433, 0.1952]], "relaxed_in": "r²SCAN+rVV10", "starting_structure": "a calculated one from the Materials Project"}, "values": {"binding_energy_from_the_valence_band_top_eV": 441.15, "counted_from": "the valence band's top"}, "ground_state": {"method": "r²SCAN+rVV10", "program": "dft", "energy_above_hull_meV_per_atom": 0, "magnetic_order": "none"}, "notes_on_the_results": {"notes": ["The same calculation in plain r²SCAN gives 443.81 eV. Part of that difference is the core's own, and alike in all of the element's crystals."]}, "run_times": {"this_property": ["HSE06 single point (26 atoms, 2×2×2 k-mesh): 24 s on 16 vCPUs (AMD EPYC).", "r²SCAN DFPT permittivity and Born charges with their ground state (26 atoms, 36 k-points, further k-points of its own for the field's response): 39 s on 16 vCPUs (AMD EPYC).", "pydefect, image-charge correction: 1 s on 4 vCPUs (Intel Xeon).", "HSE06 ΔSCF core-level binding energy from a ground state and a spin-polarised core-hole run (52 atoms, 4 k-points): 12 min on 32 vCPUs (AMD EPYC).", "r²SCAN+rVV10 single point (26 atoms, 2×2×2 k-mesh): 19 s on 4 vCPUs (AMD EPYC).", "r²SCAN single point (26 atoms, 2×2×2 k-mesh): 17 s on 4 vCPUs (AMD EPYC).", "r²SCAN ΔSCF core-level binding energy from a ground state and a spin-polarised core-hole run (52 atoms, 4 k-points): 53 s on 16 vCPUs (AMD EPYC).", "Together these used 6.7 vCPU-hours."]}}